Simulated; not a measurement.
{"formula": "Ca3In", "space_group": "P6_3/mmc", "property": "magnetic moments under pressure", "method": {"name": "r²SCAN, from cells of slightly less and more volume with the shape and atoms relaxed, at 0 K", "program": "dft", "known_error": "In our tests of r²SCAN on three strongly magnetic metals, the net moment's fall with pressure was within 12% of the measured one in two of them, but three times too small in YFe₂, and in 29 crystals whose d ln m/d ln V was 1 or more, another meta-GGA found no magnetic order in half, and typically differed by a factor of two in the rest."}, "caution": "The crystal's structure or ground state is in some doubt; see the notes after the results.", "structure": {"cell": {"a": 5.583, "c": 10.104}, "sites": [["Ca", "2b", 0, 0, 0.25], ["Ca", "4f", "1/3", "2/3", 0.574], ["In", "2c", "1/3", "2/3", 0.25]], "relaxed_in": "r²SCAN", "starting_structure": "a calculated one from the Alexandria database"}, "values": {"log_moment_slope_with_log_volume": -0.35, "hydrostatic_bulk_modulus_GPa": 27.5}, "ground_state": {"method": "r²SCAN", "program": "dft", "energy_above_hull_meV_per_atom": 29, "magnetic_order": "ferromagnetic", "kind_of_order_is_decided_in_this_method": false}, "notes_on_the_results": {"notes": ["With 2% less and more volume (steps of 0.02 in ln V), and the shape and atoms relaxed, in the same magnetic order, the pressure changes by +0.57 and −0.53 GPa, which is a bulk modulus of 27.5 GPa. Each 1% of volume changes a by 0.34% and c by 0.31%.", "The integral of the spin density's size, which is 0.23 μB per atom, changes by +0.68% when squeezed and by −0.71% when stretched, so d ln m/d ln V is −0.35. The net moment changes by +0.008 and −0.008 μB per formula unit.", "The remaining notes are on the crystal's structure and ground state.", "The magnetic order is undecided, since a rougher run with opposed spins, which are slight within the atomic spheres, ended near or below parallel spins and wasn't followed up. DFT often gives a metal weak moments that the real one lacks, so this one's may not be real."]}, "run_times": {"this_property": ["r²SCAN relaxation in a fixed cell, 5 runs (8 atoms, 405 k-points, spin-polarised): from 11 s (1 step) to 17 s (3 steps) on 16 vCPUs (AMD EPYC), summing to 68 s."]}}